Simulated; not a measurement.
{"formula": "Li3Ba2TaN4", "space_group": "C2/c", "property": "surface energy and band edges", "of": {"face": "(1 0 0)", "termination": "Li, with Ba at 0.27 Å beneath it as cut"}, "method": {"name": "r²SCAN on a slab, with HSE06 for the band edges that are marked so", "program": "dft", "known_error": "In our tests on ten faces, ionisation energies were on average 0.4 eV off in HSE06 and 0.8 in r²SCAN, and up to 1.1 and 1.7 too low (MgO), and seven faces' affinities 0.3 and 0.4 eV off on average, and up to 0.9 and 1.2; the surface energy is untested."}, "notes": ["The band edges are the crystal's own, and leave out the face's states in the gap.", "The cut breaks 12.8 Ba–N (2.88 to 3.09 Å) and 6.4 Li–N (1.99 Å) bonds per nm², for the two new faces together.", "The slab is bare and stoichiometric. A learned potential (PET-OMat) chose its cut and starting positions, from which r²SCAN relaxed it, with its middle held. A reconstruction may have been missed.", "The values leave out spin–orbit coupling.", "The remaining notes are on the crystal's structure and ground state.", "The gap in r²SCAN is typically 20 to 30% too narrow, by our tests."], "caution": "Some of these results are doubtful; see the notes after them.", "structure": {"cell": {"a": 11.253, "b": 5.655, "c": 11.063, "beta": 118.79}, "sites": [["Li", "4e", 0, 0.1142, 0.25], ["Li", "8f", 0.1788, 0.2103, 0.5451], ["Ba", "8f", 0.1514, 0.2794, 0.1107], ["Ta", "4e", 0, 0.6345, 0.25], ["N", "8f", 0.078, 0.1631, 0.6629], ["N", "8f", 0.1373, 0.4276, 0.387]], "relaxed_in": "r²SCAN", "starting_structure": "a calculated one from the Materials Project", "slab": {"atoms": 100, "thickness_A": 24.7, "surface_cell": {"a": 5.65, "b": 11.06, "gamma": 90.0}}}, "values": {"surface_energy_J_per_m2": 0.87, "ionisation_energy_eV": 2.71, "electron_affinity_eV": -0.11, "ionisation_energy_hse06_eV": 3.07, "electron_affinity_hse06_eV": -0.34, "gap_at_face_eV": 1.8, "empty_surface_states_below_conduction_bottom_eV": 1.02, "tensile_surface_stress_averaged_over_directions_N_per_m": 0.5, "outer_atoms_move_out_from_slab_middle_A": {"Li": -0.23}}, "ground_state": {"method": "r²SCAN", "program": "dft", "energy_above_hull_meV_per_atom": 0, "magnetic_order": "none"}, "notes_on_the_results": {"notes": ["The lowest of the face's empty states lies only 0.91 eV under the vacuum level, and so may reach well outside the face."]}, "run_times": {"this_property": ["The learned potential PET-OMat, first guess at the structure, which DFT may not use (20 atoms): 10 s on 4 vCPUs (Intel Xeon).", "The learned potential PET-OMat, screening and relaxations of candidate slabs, 3 runs (at most 128 atoms): from 2.9 min (1 face) to 12 min (15 faces) on 16 vCPUs, summing to 22 min.", "r²SCAN relaxation in a fixed cell (60 atoms, 6 k-points, cell with vacuum, 7 steps): 83 s on 4 vCPUs (AMD EPYC 9R45).", "r²SCAN relaxation in a fixed cell, 5 runs (cell with vacuum): from 27 s (40 atoms, 9 k-points, 7 steps) to 73 s (100 atoms, 6 k-points, 7 steps) on 16 vCPUs (AMD EPYC), summing to 3.8 min.", "r²SCAN single point, 5 runs: from 7 s (20 atoms, 40 k-points) to 64 s (60 atoms, 8 k-points, cell with vacuum) on 4 vCPUs, summing to 2.0 min.", "r²SCAN single point, 7 runs (cell with vacuum): from 15 s (60 atoms, 6 k-points) to 56 s (100 atoms, 8 k-points) on 16 vCPUs (AMD EPYC), summing to 3.2 min.", "r²SCAN single point with band energies, 3 runs (cell with vacuum): from 55 s (60 atoms, 16 k-points, bands at 29 k-points) to 78 s (100 atoms, 8 k-points, bands at 18 k-points) on 16 vCPUs (AMD EPYC), summing to 3.5 min.", "r²SCAN single point with band energies, 2 runs (20 atoms, bands at 1 k-point): 8 s (24 k-points) and 9 s (30 k-points) on 4 vCPUs (AMD EPYC).", "HSE06 single point with band energies (20 atoms, 30 k-points, bands at 4 k-points): 23 s on 16 vCPUs (AMD EPYC).", "HSE06 single point, 3 runs (6 k-points, cell with vacuum): from 38 s (40 atoms) to 1.9 min (60 atoms) on 16 vCPUs (AMD EPYC), summing to 4.3 min.", "Together these used 10 vCPU-hours.", "These runs were for 3 cuts of its faces together."]}}